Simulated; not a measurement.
{"formula": "Na2MnBr2Cl2", "space_group": "Cmmm", "property": "magnetocrystalline anisotropy and orbital moments", "method": {"name": "r²SCAN with spin–orbit coupling, in the projected form, by second variation", "program": "dft", "known_error": "On insulators with first-row d³ or high-spin d⁵ ions in our tests, it missed the measured anisotropy by up to 0.35 meV per magnetic atom. On eight of those in the DFT code, second variation missed by up to 0.13 meV, which was half of that crystal's measured value, and gave the wrong sign for one with a tiny anisotropy. r²SCAN has no unique form for spins that can tilt. On 60 random magnets with small cells, in the DFT code but with older PAW data and coarser k-meshes, the spin–orbit part in its multicollinear form, which we trust less, differed from the projected form's by a median of 21%, and had the other sign for 6. In the projected form, second variation came within 10% of self-consistent runs for 56 of the 58 of those that had both."}, "notes": ["The anisotropy is for 0 K, and includes the dipolar energy. We haven't tested the orbital moments against measurements.", "The remaining notes are on the crystal's structure and ground state.", "In our tests on five chlorides and bromides, the gap in r²SCAN with a U was up to 1.5 eV too narrow.", "r²SCAN+U+rVV10 can choose the wrong magnetic order, or give one to a crystal that really has none."], "caution": "Some of these results are doubtful; see the notes after them.", "structure": {"cell": {"a": 7.773, "b": 11.631, "c": 3.884}, "sites": [["Na", "4e", 0.25, 0.25, 0], ["Mn", "2c", 0.5, 0, 0.5], ["Br", "4g", 0.2567, 0, 0], ["Cl", "4j", 0, 0.2797, 0.5]], "relaxed_in": "r²SCAN+U+rVV10 (U = 1.7 eV on Mn)", "starting_structure": "a calculated one, made by putting other elements into a structure from the Materials Project or the Crystallography Open Database and relaxing it with the learned potential PET-OMat"}, "values": {"anisotropy_constant_MJ_per_m3": 0.12, "anisotropy_energy_meV_per_magnetic_atom": 0.14, "easy_axis": "[0.17 1 0]", "hard_axis": "[1 −0.07 0]", "direction_is_clear_of_the_known_error": false, "orbital_moments_μB": {"spins along [0.17 1 0]": {"Mn": 0.013}, "spins along c": {"Mn": 0.008}}}, "ground_state": {"method": "r²SCAN+U+rVV10", "program": "dft", "energy_above_hull_meV_per_atom": 1, "magnetic_order": "antiferromagnetic"}, "notes_on_the_results": {"notes": ["In the calculated order, spins are parallel out to 3.88 Å, and opposed in half of the Mn–Mn pairs at 6.99 Å and in half at 7.77 Å. The real crystal's pattern can be another.", "Spin–orbit coupling is added to the collinear state by second variation. In r²SCAN the spin moments within atomic spheres are Mn ±4.47, Br ±0.06, Cl ±0.03 μB. This calculation leaves out the U, so its moments and gap differ from the ground state's. Without spin–orbit coupling, and on a rough k-mesh, the gap is about 3.0 eV.", "The easiest direction comes out as [0.17 1 0]. Spins along c cost 0.136 meV per magnetic atom more, and along [1 −0.07 0], the hardest, 0.191. The barrier between the first two is K = 0.124 MJ/m³. In our tests on insulators semilocal functionals have missed by as much as this K, so which direction is easiest is in some doubt. The order has less symmetry than the crystal, and this is for the domain whose spins are reversed by the shortest step along [1 −1 0] and kept by that along [110].", "In meV per magnetic atom, the energy along c less that along [0.17 1 0] is made of +0.201 from spin–orbit coupling in second variation and −0.065 from the dipolar fields between the atoms (without a sample's shape). Half the change in each element's spin–orbit energy is Na +0.000, Mn +0.114, Br +0.117, Cl −0.034. That splits what two elements cause together equally between them, and would add up to the first part if second order were exact.", "Orbital moments are means over a site's atoms, projected on orthogonalised (Löwdin) atomic orbitals, in second variation, and positive where parallel to the atom's spin.", "The dipolar part is summed over the spin density of the run without spin–orbit coupling. It leaves out each atom's field on itself, taking an atom to be all the points that lie nearest to it. With touching spheres as the atoms, it would be −0.066 meV per magnetic atom, in place of −0.065.", "In its projected form, r²SCAN sees the spin density only along the direction that is being tested, so a tilt of the spins away from that direction has no exchange field.", "The finest k-mesh has 240 points, with a smearing of 0.05 eV. The directions are compared by their free energies at that smearing. The PAW data and the cutoff, of 528 eV, are the defaults of the DFT code."]}, "run_times": {"this_property": ["r²SCAN single point (14 atoms, 30 k-points, spin-polarised): 21 s on 4 vCPUs (Intel Xeon).", "NumPy and SciPy, dipolar sum over the spin density: 12 s on 4 vCPUs (Intel Xeon).", "r²SCAN single point with force-theorem magnetic anisotropy, continued from the converged state, 2 runs (14 atoms, 30 k-points, spin-polarised): 83 s and 3.1 min (240-point k-mesh for the non-self-consistent bands) on 4 vCPUs (Intel Xeon).", "Together these used 20 vCPU-minutes."]}}